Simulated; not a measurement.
{"formula": "BaSeO4", "space_group": "I4_1/a", "property": "lattice thermal conductivity", "of": {"temperature_K": 300}, "method": {"name": "the phonons' Boltzmann equation with three-phonon, four-phonon and isotope scattering, and wave-like tunnelling between branches, on forces from r²SCAN", "program": "The DFT code, and phono3py 4.13, with our own scripts for the force constants, the four-phonon rates and the isotopes' scattering", "known_error": "In our test of r²SCAN near 300 K on 44 crystals that are bonded in three dimensions, it lay typically 13% above single crystals' measured values and 50% above polycrystals', and one in ten was off by a factor of 2. Our first tests had four-phonon rates from the quartic constants alone. With this record's method, on r²SCAN's or r²SCAN+rVV10's forces from the DFT code, 68 crystals' conductivities near 300 K lay a median of 12% above their measured values, and missed them by a factor of 1.3 on average. Most of those have no molecular ion."}, "notes": ["The crystal is taken as perfectly ordered, and any mixing of its elements on one kind of site, as in a solid solution, would usually lower the conductivity, and greatly if their masses differ widely.", "The conductivity is a mean over directions, for the perfect lattice as it is at 0 K, whether or not that survives to this temperature.", "The force constants were fitted to the forces in 118 randomly displaced supercells, with Born charges found by perturbation theory with r²SCAN.", "The strongest bonds set the cubic forces' share, which says little of a loosely held atom.", "The carriers' medians are weighted by the heat that each mode carries, and that of the free path needn't be the product of the other two. These medians follow whichever modes still carry the heat, so more scattering can raise them.", "Branches are counted from the lowest at each wavevector.", "The phonons' mesh has 810 wavevectors, and a listed mode's share of the heat is that of all its equivalent wavevectors together. The modes nearest Γ also stand for the longer waves that the mesh misses, so their shares, and those of the lowest frequencies, depend on the mesh.", "Tunnelling between branches is in the conductivity, and is left out of the shares of the heat and of the medians.", "Wavevectors q are in the reciprocal axes of the conventional cell.", "The remaining notes are on the crystal's structure and ground state.", "The gap in r²SCAN is typically 20 to 30% too narrow, by our tests."], "structure": {"origin_choice": 2, "cell": {"a": 5.418, "c": 12.989}, "sites": [["Ba", "4a", 0, 0.25, 0.125], ["Se", "4b", 0, 0.25, 0.625], ["O", "16f", 0.0879, 0.0135, 0.6956]], "relaxed_in": "r²SCAN", "starting_structure": "a calculated one from the Open Quantum Materials Database"}, "values": {"conductivity_W_per_m_K": 1.6, "conductivity_by_axis_W_per_m_K": {"a": 1.7, "b": 1.7, "c": 1.4}, "isotopically_pure_conductivity_W_per_m_K": 1.6, "conductivity_in_100_nm_grains_W_per_m_K": 1.4, "conductivity_by_axis_within_one_100_nm_grain_W_per_m_K": {"a": 1.5, "b": 1.5, "c": 1.2}, "frequency_below_which_heat_is_carried_in_100_nm_grains_cm-1": {"50%": 55, "90%": 161}, "percent_of_heat_by_the_lowest_three_branches_in_100_nm_grains": 58, "lattice_thermal_diffusivity_mm2_per_s": 0.81, "isochoric_heat_capacity_MJ_per_m3_K": 1.98, "heat_carriers": {"median_free_path_nm": 6.5, "median_speed_km_per_s": 2.0, "median_lifetime_ps": 3.1, "percent_of_heat_capacity_that_carries_half_the_heat": 1.7}, "frequency_below_which_heat_is_carried_cm-1": {"50%": 48, "90%": 146}, "percent_of_heat_by_frequency_cm-1": {"0 to 50": 53, "50 to 100": 27, "100 to 150": 11, "150 to 200": 3, "200 to 250": 0, "250 to 300": 0, "300 to 350": 1, "350 to 400": 0, "400 to 450": 2, "over 450": 3}, "percent_of_heat_by_branch": {"1": 25, "2": 20, "3": 18, "4": 4, "5": 5, "6": 3, "7 to 36": 24}, "modes_that_carry_the_most_heat": [{"branch": 1, "at": "q = (1/9, 0, 0)", "equivalent_wavevectors": 4, "frequency_cm-1": 14, "speed_km_per_s": 3.4, "lifetime_ps": 22, "percent_of_heat": 4.3}, {"branch": 3, "at": "q = (1/9, 0, 0)", "equivalent_wavevectors": 4, "frequency_cm-1": 32, "speed_km_per_s": 4.7, "lifetime_ps": 11, "percent_of_heat": 3.9}, {"branch": 3, "at": "q = (1/9, 0, 1/5)", "equivalent_wavevectors": 8, "frequency_cm-1": 39, "speed_km_per_s": 4.5, "lifetime_ps": 7.2, "percent_of_heat": 3.7}, {"branch": 1, "at": "q = (1/9, 1/9, 0)", "equivalent_wavevectors": 4, "frequency_cm-1": 20, "speed_km_per_s": 3.4, "lifetime_ps": 19, "percent_of_heat": 3.0}, {"branch": 3, "at": "q = (0, 0, 1/5)", "equivalent_wavevectors": 2, "frequency_cm-1": 22, "speed_km_per_s": 4.3, "lifetime_ps": 22, "percent_of_heat": 2.2}, {"branch": 2, "at": "q = (1/9, 0, 1/5)", "equivalent_wavevectors": 8, "frequency_cm-1": 21, "speed_km_per_s": 2.5, "lifetime_ps": 13, "percent_of_heat": 2.1}, {"branch": 2, "at": "q = (1/9, 0, 0)", "equivalent_wavevectors": 4, "frequency_cm-1": 17, "speed_km_per_s": 2.5, "lifetime_ps": 18, "percent_of_heat": 1.8}, {"branch": 3, "at": "q = (1/9, 1/9, 1/5)", "equivalent_wavevectors": 8, "frequency_cm-1": 48, "speed_km_per_s": 3.9, "lifetime_ps": 4.9, "percent_of_heat": 1.7}], "heat_capacity_weighted_anharmonic_linewidth_percent_of_frequency": 3.4, "cubic_forces_at_classical_thermal_displacements_percent_of_harmonic": 16, "four_phonon_percent_of_heat_carrying_phonons_scattering": 13, "tunnelling_percent_of_conductivity": 16}, "ground_state": {"method": "r²SCAN", "program": "dft", "energy_above_hull_meV_per_atom": 23, "magnetic_order": "none"}, "notes_on_the_results": {"notes": ["The isotopes' scattering is by Tamura's formula, with each atom's density of modes from our own sum over 27,777 wavevectors, in place of phono3py's widths.", "The four-phonon rates are our own sum of the golden rule. Beside the quartic constants, their amplitude has the cubic ones in second order, which cancel much of the quartic term where stiff bonds swing.", "Resonances, which the three-phonon rates already count, are subtracted from the four-phonon ones, and a rate that then falls below zero is set to zero.", "The conductivity would be 14% higher without four-phonon scattering, and unchanged in the relaxation-time approximation.", "Our own correction for the longest sound waves, which phono3py's mesh samples poorly, gives 10% of the conductivity.", "The grains' walls are taken to scatter every phonon. The conductivity in grains includes 0.26 W/(m K) of tunnelling, which was calculated again with the walls' scattering added to the modes' widths. The values by axis within one grain include tunnelling.", "Tunnelling isn't calculated again for the mean values without four-phonon scattering and with one isotope of each element, but is held at 0.26 W/(m K).", "By the fitted force constants, the lowest optical mode at Γ is 55 cm⁻¹, moving the atoms mostly perpendicular to c, with 43% of its kinetic energy on Ba, 41% on O and 15% on Se; and the lowest mode of the waves that double the cell, at the zone-boundary point q = (0, 0, 1), is 46 cm⁻¹, moving the atoms mostly perpendicular to c, with 58% of its kinetic energy on Ba, 28% on O and 14% on Se. A mode can be low because its atoms are heavy, so these shares needn't show which atom is held most loosely.", "A separate calculation of its harmonic spectrum, by frozen waves, found no imaginary mode at its own wavevectors.", "The remaining notes are on the crystal's structure and ground state.", "The crystal lies 23 meV per atom above another structure of this formula, a measured one (COD 8102886) in space group Pnma."]}, "run_times": {"this_property": ["Drawing of randomly displaced supercells: 2 s on 4 vCPUs (AMD EPYC).", "r²SCAN single point, 74 runs: from 11 s (36 atoms, 4 k-points) to 45 s (60 atoms, 4 k-points) on 4 vCPUs (Intel Xeon), summing to 34 min.", "r²SCAN single point, 48 runs: from 5 s to 18 s (both of those: 60 atoms, 6 k-points) on 16 vCPUs, summing to 8.8 min.", "r²SCAN DFPT permittivity and Born charges with their ground state (12 atoms, 75 k-points, further k-points of its own for the field's response): 4 s on 16 vCPUs (AMD EPYC).", "phono3py and our own script, phonon Boltzmann transport with three-phonon scattering and randomly sampled four-phonon processes, after a fit of force constants to given forces (12 atoms, 810 three-phonon q-points): 9.9 min on 16 vCPUs (AMD EPYC).", "Together these used 7.3 vCPU-hours."]}}